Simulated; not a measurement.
{"formula": "BaCaPuO6", "space_group": "P-31c", "property": "relaxed structure and formation energy", "method": {"name": "r²SCAN", "program": "dft", "known_error": "On compounds of Pa to Cm in our tests, with or without rVV10, it missed over 50 measured formation enthalpies by 0.07 to 0.08 eV per atom and 147 volumes by 2.2% on average."}, "notes": ["A learned potential took the relaxation's first steps, and DFT finished it. No distortion of lower symmetry was looked for, except any that an order of spins or orbitals brings, so the crystal may be unstable against one.", "The values with spin–orbit coupling rest on a further run, with no atom moved. All the others leave it out. With Pa to Cm we haven't tested the coupling's effect on the formation energy against measurement, and it can differ much between functionals and between programs.", "The hull is built from a list of measured and predicted phases of these elements, in the same method. Most of those were relaxed by a learned potential and then loosely by DFT, which in a few left the potential's cell as it was.", "In our tests the cohesive energies of Th to Cm missed by up to 1 eV per atom.", "The density takes Pu's mass number as 244.", "The formation energy is relative to bcc Ba, fcc Ca, distorted δ-Pu (not its usual form, antiferromagnetic in r²SCAN, unlike the real metal) and O₂ molecules.", "Our list of phases has no other structure of this formula, so none was compared.", "Plutonium has no stable isotope, so this crystal is radioactive.", "Its two gaps alone don't show whether spin–orbit coupling has inverted the bands.", "Where empty 5f levels set the gap, that in r²SCAN can be far narrower than a hybrid functional's, and we haven't tested it against measurement.", "With spin–orbit coupling a gap in r²SCAN is usually too narrow, unless the bands are inverted, so it needn't be nearer the real one than the gap without."], "values": {"formation_energy_eV_per_atom": -2.612, "energy_above_hull_meV_per_atom": 141, "cohesive_energy_eV_per_atom": 5.32, "band_gap_eV": 0.74, "gap_is_direct": true, "least_direct_gap_eV": 0.74, "density_g_per_cm3": 5.45, "volume_Å3_per_atom": 17.52, "magnetic_order": "none", "formation_energy_with_spin_orbit_eV_per_atom": -2.699, "band_gap_with_spin_orbit_eV": 0.42, "least_direct_gap_with_spin_orbit_eV": 0.42, "dimensions_of_bonding": 3, "is_polar": false, "nearest_neighbours_Å": {"Pu–O": 1.96, "Ca–O": 2.32, "Ba–O": 2.71}, "neighbours": {"Ba": "6 O at 2.71 Å [BaO₆ octahedron]", "Ca": "6 O at 2.32 Å", "Pu": "6 O at 1.96 Å [PuO₆ octahedron, angles 84 to 92°]", "O": "1 Pu at 1.96 Å, 1 Ca at 2.32 Å and 1 Ba at 2.71 Å"}, "shortest_distances_of_other_pairs_Å": {"Ca–Pu": 3.38}, "lowest_mixture_of_other_formulas": [{"formula": "BaPuO4", "space_group": "Pbcm", "share_of_atoms": 0.333, "formation_energy_eV_per_atom": -3.025, "structure_is_by_analogy": true}, {"formula": "Ca3PuO6", "space_group": "R-3", "share_of_atoms": 0.278, "formation_energy_eV_per_atom": -3.146, "structure_is_by_analogy": true}, {"formula": "Ba2CaPuO6", "space_group": "P2_1/c", "share_of_atoms": 0.278, "formation_energy_eV_per_atom": -3.121, "structure_is_by_analogy": true}, {"formula": "O2", "space_group": "C2/m", "share_of_atoms": 0.111, "formation_energy_eV_per_atom": -0.028, "structure_is_from": "the Materials Project"}], "energy_above_that_mixture_meV_per_atom": 141}, "structure": {"cell": {"a": 5.849, "c": 10.645}, "sites": [["Ba", "2b", 0, 0, 0], ["Ca", "2c", "1/3", "2/3", 0.25], ["Pu", "2d", "2/3", "1/3", 0.25], ["O", "12i", 0.0455, 0.3978, 0.6481]], "relaxed_in": "r²SCAN", "before_relaxation": {"source": "a calculated one from the Alexandria database", "space_group": "P-31c", "cell": {"a": 5.896, "c": 10.843}, "sites": [["Ba", "2b", 0, 0, 0], ["Ca", "2c", "1/3", "2/3", 0.25], ["Pu", "2d", "2/3", "1/3", 0.25], ["O", "12i", 0.0451, 0.3976, 0.6485]]}}, "notes_on_the_results": {"notes": ["Through its 6 O, Ba shares corners with 6 Ca and 6 Pu. Through its 6 O, Ca shares edges with 3 Pu, and corners with 6 Ba. Through its 6 O, Pu shares edges with 3 Ca, and corners with 6 Ba.", "No moments survive from a start with parallel spins. The first, coarse run had moments, which died in the relaxation.", "The band gap is direct, at Γ."]}, "run_times": {"relaxation_and_ground_state": ["The learned potential PET-OMat, first guess at the structure, which DFT may not use (18 atoms): 5 s on 4 vCPUs (AMD EPYC).", "r²SCAN single point, 4 runs (18 atoms): from 10 s (48 k-points) to 33 s (48 k-points, spin-polarised) on 4 vCPUs (Intel Xeon), summing to 86 s.", "r²SCAN single point (18 atoms, 48 k-points, spin-polarised): 32 s on 16 vCPUs (Intel Xeon).", "r²SCAN relaxation, 2 runs (18 atoms, 150 k-points, spin-polarised, 5 steps): 47 to 53 s each on 16 vCPUs (AMD EPYC).", "r²SCAN single point with band energies (18 atoms, 75 k-points, bands at 68 k-points): 12 s on 16 vCPUs (Intel Xeon).", "r²SCAN single point with band energies (18 atoms, 75 k-points, bands at 3 k-points): 13 s on 4 vCPUs (Intel Xeon).", "r²SCAN+SOC single point with band energies, 2 runs (18 atoms, 48 k-points): 20 s (bands at 9 k-points) and 2.4 min (with a search for the band edges over many further k-points) on 16 vCPUs.", "Together these used 90 vCPU-minutes."]}}